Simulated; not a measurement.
{"formula": "K2SiO3", "space_group": "P2_1/c", "property": "relaxed structure and ground state", "method": {"name": "r²SCAN", "program": "dft", "in_general": "The crystal is relaxed with density functional theory in a plane-wave PAW code, using r²SCAN, a meta-GGA functional, with spin. DFT starts from a learned potential's guess (PET-MAD or PET-OMat) where that lies near the starting structure, and from the starting structure too where the guess goes far. A few collinear magnetic orders are tried wherever a moment survives, and the relaxation keeps the starting symmetry unless such an order lowers it. All this is at 0 K, for perfectly ordered crystals, without zero-point energy, spin–orbit coupling, a Hubbard U or long-range dispersion forces."}, "values": {"volume_Å3_per_atom": 16.69, "density_g_per_cm3": 2.56, "formation_energy_eV_per_atom": -2.532, "cohesive_energy_eV_per_atom": 5.01, "band_gap_eV": 4.53, "least_direct_gap_eV": 4.53, "magnetic_order": "none"}, "structure": {"cell": {"a": 6.264, "b": 12.772, "c": 15.737, "beta": 107.32}, "sites": [["K", "4e", 0.022, 0.1144, 0.4186], ["K", "4e", 0.1102, 0.1177, 0.8604], ["K", "4e", 0.1147, 0.6978, 0.3007], ["K", "4e", 0.2723, 0.5846, 0.5284], ["K", "4e", 0.3442, 0.5048, 0.7795], ["K", "4e", 0.4232, 0.6428, 0.9978], ["Si", "4e", 0.1724, 0.1187, 0.6359], ["Si", "4e", 0.2728, 0.1515, 0.102], ["Si", "4e", 0.4688, 0.2461, 0.2863], ["O", "4e", 0.0628, 0.5848, 0.8519], ["O", "4e", 0.101, 0.063, 0.114], ["O", "4e", 0.1317, 0.235, 0.5837], ["O", "4e", 0.2771, 0.7312, 0.6573], ["O", "4e", 0.2851, 0.0399, 0.5824], ["O", "4e", 0.3066, 0.1958, 0.3373], ["O", "4e", 0.3501, 0.143, 0.7371], ["O", "4e", 0.3932, 0.1306, 0.0276], ["O", "4e", 0.47, 0.17, 0.1997]], "relaxed_in": "r²SCAN", "starting_structure": "a measured one from the Crystallography Open Database", "before_relaxation": {"space_group": "P2_1/c", "cell": {"a": 6.27, "b": 12.808, "c": 15.788, "beta": 107.47}, "sites": [["K", "4e", 0.0203, 0.1136, 0.4194], ["K", "4e", 0.1092, 0.1185, 0.8619], ["K", "4e", 0.1189, 0.6938, 0.3005], ["K", "4e", 0.2738, 0.5856, 0.5283], ["K", "4e", 0.3442, 0.5062, 0.7802], ["K", "4e", 0.4253, 0.645, 0.9961], ["Si", "4e", 0.1718, 0.1206, 0.6372], ["Si", "4e", 0.2729, 0.1506, 0.1034], ["Si", "4e", 0.467, 0.245, 0.2875], ["O", "4e", 0.0604, 0.5869, 0.8501], ["O", "4e", 0.1018, 0.0627, 0.1131], ["O", "4e", 0.1327, 0.2363, 0.5846], ["O", "4e", 0.28, 0.7324, 0.655], ["O", "4e", 0.2825, 0.0426, 0.5838], ["O", "4e", 0.3049, 0.1966, 0.3375], ["O", "4e", 0.3492, 0.1441, 0.7373], ["O", "4e", 0.3991, 0.1306, 0.0325], ["O", "4e", 0.4681, 0.1689, 0.2026]]}}, "measured": ["Measured at an unlisted temperature: a = 6.270 Å, b = 12.808 Å, c = 15.788 Å and β = 107.47° (Revue de Chimie Minerale 18, 593, 1981; COD 1530995). The relaxed volume is 0.6% smaller. In the measured cell, the relaxed fractional coordinates put every atom within 0.08 Å of its measured place."], "notes_on_the_results": {"notes": ["Relaxed K₂SiO₃: space group P2_1/c, 72 atoms in the primitive cell, 16.69 Å³ per atom, 2.56 g/cm³", "Neighbours: K1 has 6 O at 2.69 to 2.92 Å. K2 has 6 O (5 at 2.70 to 2.80 and 1 at 3.22 Å). K3 has 6 O at 2.63 to 2.94 Å [2 more O at 3.45 to 3.55 Å]. K4 has 5 O at 2.57 to 2.85 Å [1 more O at 3.49 Å]. K5 has 6 O at 2.58 to 2.79 Å [1 more O at 3.43 Å]. K6 has 8 O at 2.73 to 3.60 Å, 2 K at 3.35 and 3.44 Å and 1 Si at 3.52 Å [1 more O at 4.13 Å]. Si1, Si2 and Si3 have 4 O at 1.59 to 1.68 Å [SiO₄ tetrahedron, angles 103 to 118°]. O1, O5 and O6 have 1 Si at 1.60 to 1.61 Å and 5 K at 2.58 to 3.22 Å. O2 has 1 Si at 1.61 Å and 5 K at 2.72 to 2.77 Å. O3 has 2 Si at 1.68 Å (133° apart) and 5 K (2 at 2.85 to 2.92 and 3 at 3.49 to 3.60 Å). O4 has 1 Si at 1.60 Å and 6 K (4 at 2.74 to 2.88 and 2 at 3.33 to 3.43 Å). O7 and O9 have 2 Si at 1.68 Å (130 to 132° apart) and 2 K at 2.63 to 2.80 Å. O8 has 1 Si at 1.59 Å and 4 K at 2.57 to 3.18 Å. The shortest Si–Si distance is 3.04 Å and K–Si 3.23 Å.", "Formation energy: −2.532 eV per atom, from bcc K (space group Im-3m), Si (space group Fd-3m) and O₂ molecules.", "Cohesive energy: 5.01 eV per atom, from free atoms. The elements' own are K 0.85, Si 4.67, O 2.84. The calculated values leave out spin–orbit coupling, which hardly changes the cohesive energy of this crystal. That estimate has only the changes in the elements' own cohesive energies.", "Magnetism: no moments survive from a start with parallel spins.", "Band gap (r²SCAN): 4.53 eV, direct, at Γ. The valence bands are as high at the zone-boundary point k = (0, 0.5, 0.5), to within 0.01 eV. Here k is in the reciprocal axes of the conventional cell."]}, "run_times": {"this_calculation": ["The learned potential PET-MAD, first guess at the structure, which DFT may not use (72 atoms): 20 s on 4 vCPUs (AMD EPYC).", "r²SCAN single point, 2 runs (72 atoms): 61 s (45 k-points) and 68 s (8 k-points, spin-polarised) on 16 vCPUs.", "r²SCAN relaxation (72 atoms, 8 k-points, 5 steps): 34 s on 16 vCPUs (Intel Xeon).", "r²SCAN single point with band energies, 2 runs (72 atoms, 8 k-points): 55 s (bands at 20 k-points) and 86 s (bands at 37 k-points) on 16 vCPUs.", "Together these used 82 vCPU-minutes."]}}